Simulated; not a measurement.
{"formula": "Ca4AsNTe", "space_group": "Cmcm", "property": "band gap", "method": {"name": "HSE06, without phonons or spin–orbit coupling, but for the values that name the coupling", "program": "dft", "known_error": "In our tests on 150 semiconductors to which it gave 1 to 4 eV, HSE06 missed the measured gap by 0.3 eV on average, and was up to about 1 eV too narrow in ionic ones."}, "notes": ["HSE06's band edges were sought on its k-mesh, at points where the ground state's bands lie at or near their edges, and where its own levels pointed to a narrower gap. So a place that symmetry doesn't fix is usually taken from those bands, and is only rough.", "The change that spin–orbit coupling makes to the gap is from HSE06 made self-consistent with it.", "In our tests on 16 gaps under 4 eV, HSE06 with the coupling was 0.2 eV narrower than measured on average, and it can be 1 eV narrower in an ionic crystal.", "Coordinates of k are in the reciprocal axes of the conventional cell."], "values": {"band_gap_eV": 1.49, "gap_type": "indirect", "valence_top_at": "Γ", "conduction_bottom_at": "zone-boundary point k = (0, 1, 0)", "least_direct_gap_eV": 1.83, "least_direct_gap_at": "near k = (0, 0.64, 0)", "band_gap_with_spin_orbit_eV": 1.41, "least_direct_gap_with_spin_orbit_eV": 1.77}, "structure": {"cell": {"a": 6.635, "b": 15.467, "c": 6.642}, "sites": [["Ca", "4c", 0, 0.0831, 0.25], ["Ca", "4c", 0, 0.4031, 0.25], ["Ca", "8d", 0.25, 0.25, 0], ["As", "4c", 0, 0.8872, 0.25], ["N", "4c", 0, 0.2505, 0.25], ["Te", "4c", 0, 0.6042, 0.25]], "relaxed_in": "r²SCAN+rVV10", "starting_structure": "a calculated one from the Alexandria database"}, "ground_state": {"method": "r²SCAN+rVV10", "program": "dft", "energy_above_hull_meV_per_atom": 8, "band_gap_eV": 1.02, "band_gap_with_spin_orbit_eV": 0.96, "magnetic_order": "none"}, "run_times": {"this_property": ["HSE06 single point with band energies, 2 runs (14 atoms, bands at 1 k-point): 29 s (3×3×3 k-mesh) and 65 s (48 k-points) on 16 vCPUs (AMD EPYC).", "HSE06+SOC single point with band energies (14 atoms, 3×3×3 k-mesh, bands at 1 k-point): 2.1 min on 32 vCPUs (AMD EPYC).", "Together these used 94 vCPU-minutes."]}}